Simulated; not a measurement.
{"formula": "LiSc3Pu3S8", "space_group": "R-3m", "property": "effective masses", "method": {"name": "r²SCAN without spin–orbit coupling or phonons, as the bare bands' conductivity masses, averaged over each edge's carriers at 300 K", "program": "The DFT code and BoltzTraP2 26.3.1"}, "notes": ["A carrier's mass is the harmonic mean over directions.", "The distance to the next band is the least at one k-point, among the states within 0.1 eV of the edge.", "The moments are held in their order, which a real crystal may have lost at 300 K. Another order, even of nearly the same energy, can halve or double a heavy mass.", "In reality an actinide's 5f bands are much changed by spin–orbit coupling and by correlation, which are left out, so the figures for any edge that is made of them are only a rough guide.", "The remaining notes are on the crystal's structure and ground state.", "A partly filled 5f shell has several states in r²SCAN, and a calculation can end in one that is up to 0.1 eV per atom above the lowest, with another gap and another ranking of the magnetic orders.", "r²SCAN puts the filled 5f levels of plutonium too high and the empty ones too low, so the real gap may be much wider than r²SCAN's.", "The ground state's band edges weren't searched for again with spin–orbit coupling, so its gap with that may be too wide. The ground state's two gaps alone don't show whether spin–orbit coupling has inverted the bands.", "With spin–orbit coupling a gap in r²SCAN is usually too narrow, unless the bands are inverted, so it needn't be nearer the real one than the gap without.", "r²SCAN can choose the wrong magnetic order, or give one to a crystal that really has none."], "caution": "Some of these results are doubtful; see the notes after them.", "values": {"electron_mass_mₑ": 3.3, "electron_masses_by_direction_mₑ": {"in the ab plane": 2.7, "along c": 6.2}, "electron_density_of_states_mass_mₑ": 4.7, "effective_density_of_conduction_states_at_300_K_per_cm3": 2.5e+20, "distance_to_the_next_conduction_band_of_its_spin_eV": 0.0, "hole_mass_mₑ": 18, "hole_masses_by_direction_mₑ": {"in the ab plane": 19, "along c": 16}, "hole_density_of_states_mass_mₑ": 21, "effective_density_of_valence_states_at_300_K_per_cm3": 2.5e+21, "distance_to_the_next_valence_band_of_its_spin_eV": 0.0}, "structure": {"cell": {"a": 7.566, "c": 18.939}, "sites": [["Li", "3a", 0, 0, 0], ["Sc", "9e", 0.5, 0, 0], ["Pu", "9d", 0.5, 0, 0.5], ["S", "6c", 0, 0, 0.2569], ["S", "18h", 0.1632, 0.8368, 0.5899]], "relaxed_in": "r²SCAN", "starting_structure": "a calculated one from the Alexandria database"}, "ground_state": {"method": "r²SCAN", "program": "dft", "energy_above_hull_meV_per_atom": 49, "magnetic_order": "antiferromagnetic"}, "notes_on_the_results": {"notes": ["Spin–orbit coupling, which is left out, takes much of r²SCAN's gap, so the real masses may be far from these, and even several times lighter.", "Two bands of one spin meet at the conduction bottom, to within 5 meV.", "HSE06 leaves no gap, so the real crystal may be a semimetal without these band edges.", "The magnetic cell is twice as large as the crystal's primitive cell. That folds the bands, so the next band can be the same one, brought from another wavevector.", "The interpolation failed our checks on a uniform k-mesh of 108 points, so these masses are from one of 256, with any finer points near the band edges.", "The remaining notes are on the crystal's structure and ground state.", "The ground state's moments on plutonium are the spins alone, without the orbital moments that spin–orbit coupling brings. The real moments on plutonium, and their order, may be quite different, or they may vanish."], "on_the_method": {"known_error": "We have no test on magnets or on bands as narrow as its electrons' and holes', whose masses depend strongly on the functional, and whose real carriers often hop as small polarons."}}, "run_times": {"this_property": ["r²SCAN single point with band energies, 14 runs (30 atoms, 64 k-points, spin-polarised): from 61 s (bands at 7 k-points) to 7.8 min (bands at 229 k-points) on 16 vCPUs, summing to 64 min.", "BoltzTraP2, band interpolation and Boltzmann transport, 2 runs (30 atoms, 40 bands): 15 s (369 irreducible k-points) and 68 s (1,195 irreducible k-points) on 4 vCPUs (AMD EPYC).", "Together these used 17 vCPU-hours."]}}